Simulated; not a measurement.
{"formula": "Ag2Ga2Te3Se", "space_group": "C2", "property": "point defect", "of": {"defect": "Tb on Ag's site"}, "method": {"name": "r²SCAN+rVV10 supercell at one k-point, searched from several starting structures in PBEsol, corrected for its size, and set against HSE06's band edges, with the 4f electrons of Tb held in the core, as many as Tb³⁺ has", "program": "VASP 6.6.1, with our DFT code for the band edges and the permittivity, and pydefect 0.10.1 for the correction", "known_error": "This sort of defect wasn't checked systematically, but donors' levels deeper than 0.1 eV were 0.4 eV from measured ones on average, and anion vacancies' 0.6 eV; any level at which the 4f shell of Tb gains or loses an electron is missing, and so is any charge that needs one; formation energies were 0.5 eV off for Schottky and Frenkel pairs, nearly all in halides, and a like calculation of neutral oxygen vacancies was 0.8 eV off."}, "notes": ["Charges from +2 to 0 were calculated, in a supercell of 48 atoms whose images lie 11.6 Å apart. There, at one mean-value k-point, away from Γ, VASP relaxed 13 defect structures with PBEsol, and then, with r²SCAN+rVV10, the best at each charge that the defect held. A relaxation stops, often at its first step in the second functional, once it is predicted to gain under 4 meV more in the first or 8 meV in the second, and that gain is counted. One that runs out of steps may have up to 50 meV left. The size correction (after Kumagai and Oba) uses a static permittivity of 11.6 to 12.0 by axis.", "Only the nearest neighbours are listed, so longer bonds may be left out.", "The remaining notes are on the crystal's structure and ground state.", "r²SCAN+rVV10 puts Cu's and Ag's filled d levels too high, so such a compound's gap is typically 0.6 to 1.1 eV too narrow, and can close.", "With spin–orbit coupling a gap in r²SCAN+rVV10 is usually too narrow, so it needn't be nearer the real one than the gap without."], "caution": "Some of these results are doubtful; see the notes after them.", "structure": {"cell": {"a": 13.197, "b": 6.291, "c": 6.198, "beta": 117.02}, "sites": [["Ag", "4c", 0.1179, 0, 0.857], ["Ga", "4c", 0.1218, 0.4778, 0.3822], ["Te", "2a", 0, 0.7118, 0], ["Te", "4c", 0.2499, 0.7345, 0.7341], ["Se", "2b", 0, 0.2663, 0.5]], "relaxed_in": "r²SCAN+rVV10", "starting_structure": "a calculated one from the Open Quantum Materials Database"}, "values": {"host_band_gap_eV": 1.26, "stable_charges": [2, 0], "further_charges_may_be_stable": true, "transition_levels": [{"charges": "+2/0", "above_valence_band_eV": 0.96, "below_conduction_band_eV": 0.3}], "formation_energy_with_fermi_level_at_valence_band_top_eV": {"+2": 1.47, "+1": 2.45, "0": 3.39}, "formation_energy_with_fermi_level_in_mid_gap_eV": 2.73, "growth_for_these_energies": {"favours_the_defect": "most", "chemical_potentials_from_elements_at_0_K_eV": {"Tb": -4.51, "Ag": 0.0}, "in_equilibrium_with": ["the phases into which the crystal would decompose, in its place", "elemental Ag", "solid Ag₂Te from the Materials Project", "solid Ga₂Se₃ from the Materials Project", "solid AgGaTe₂ from the Materials Project", "solid Tb₂Se₃ from the Materials Project"]}, "capture_of_a_carrier": {"charge_before": 0, "captures": "hole", "zero_phonon_line_eV": 0.94, "relaxation_energy_eV": 0.22, "mean_phonon_energy_meV": 13, "huang_rhys_factor": 16.4, "classical_barrier_to_nonradiative_capture_eV": 0.6, "emission_peak_if_radiative_eV": 0.72, "emission_width_at_300_K_eV": 0.25}}, "ground_state": {"method": "r²SCAN+rVV10", "program": "our DFT code", "energy_above_hull_meV_per_atom": 9, "magnetic_order": "none"}, "notes_on_the_results": {"notes": ["Aligned by the mean electrostatic potential, HSE06's valence-band top lies 0.28 eV below r²SCAN+rVV10's, and its conduction-band bottom 0.23 eV above r²SCAN+rVV10's, whose gap is 0.75 eV with the supercell's settings. These values leave out spin–orbit coupling, which narrows the ground state's gap by 0.14 eV. Unless it is said below, a deep level stays put while those edges move, so its depth changes by that edge's shift.", "The level (+2/0) takes more than one electron at once, but there the charge +1 lies 0.02 eV higher, so near that a negative U isn't shown.", "At a charge of +2, it has 1 Se at 2.73 Å and 3 Te at 2.97 to 3.08 Å, where Ag had 1 Se at 2.65 Å and 3 Te at 2.76 to 2.78 Å, and lies 0.7 Å off the site. At a charge of 0, it has 1 Se at 2.75 Å, 5 Te at 2.97 to 3.31 Å and 1 Ag at 3.34 Å, where Ag had 1 Se at 2.65 Å and 3 Te at 2.76 to 2.78 Å, and lies 1.6 Å off the site.", "These energies put the crystal 9 meV per atom above its competing phases of other formulas, which is within the functional's error, so it is taken as level with them, which narrows the chemical potentials' range or fixes them.", "At a charge of 0 the defect can capture a hole from the valence-band top, which frees 0.94 eV. The atoms then move, by 6.1 amu^½ Å in mass-weighted distance, and give 0.22 eV to phonons, so the emission peaks at 0.72 eV. Of that relaxation, 0.04 eV is the correction for the cell's size, mostly for the ions' polarisation beyond it. The motion and its forces are only those within the cell. By the forces that set off that motion, the phonons' mean energy is 13 meV, and so the Huang–Rhys factor is 16. That makes the band 0.13 eV wide at half its height in the cold, and 0.25 eV at 300 K. The two states' parabolas cross 0.60 eV up, which is the classical barrier to capture without light. Any error in HSE06's gap passes into these energies. This capture is at the level (+1/0), 0.94 eV above the valence-band top and 0.32 eV below the conduction-band bottom. That isn't among the levels above, since the state at a charge of +1 misses being stable by 0.02 eV where it comes nearest. In that state, with one unpaired electron and 43% of the atoms' spin on one Tb and one Ga, it has 1 Se at 2.74 Å, 5 Te at 2.95 to 3.33 Å and 1 Ag at 3.30 Å, where Ag had 1 Se at 2.65 Å and 3 Te at 2.76 to 2.78 Å, and lies 1.5 Å off the site. Stiff modes rule the phonons' mean energy, so the Huang–Rhys factor is a lower bound. This isn't the light of a transition within Tb's own d or f shells, which wasn't calculated. In our tests in GaN, this method's emission peaks were 0.15 to 0.9 eV too low.", "The 4f electrons of Tb are held in the core, so any band edge, level or trapping that they would bring is left out. No run was made at a negative charge, since the search stops where PBEsol shows no level of the defect's own for more electrons, so such a state isn't ruled out."]}, "run_times": {"this_property": ["Our DFT code, r²SCAN single point, 2 runs (8 atoms): 12 s (48 k-points) and 27 s (180 k-points) on 4 vCPUs (AMD EPYC).", "Our DFT code, r²SCAN single point with band energies (8 atoms, 120 k-points, bands at 157 k-points): 16 s on 16 vCPUs (AMD EPYC).", "Our DFT code, r²SCAN single point with band energies, 2 runs (8 atoms): 22 s (120 k-points, bands at 5 k-points) and 23 s (75 k-points, bands at 4 k-points) on 4 vCPUs (AMD EPYC).", "Our DFT code, HSE06 single point with band energies (8 atoms, 75 k-points, bands at 1 k-point): 2.2 min on 16 vCPUs (AMD EPYC).", "Our DFT code, HSE06 single point (8 atoms, 75 k-points): 2.1 min on 16 vCPUs (AMD EPYC).", "Our DFT code, r²SCAN DFPT Γ-point phonons, permittivity and Born charges with their ground state (8 atoms, 180 k-points, further k-points of its own for the field's response): 4.6 min on 16 vCPUs (AMD EPYC).", "pydefect, finite-size charge corrections, 14 runs: 2 to 3 s each on 4 vCPUs (AMD EPYC), summing to 35 s.", "Its runs, timed or not, include those on the perfect crystal, and any on an element, but not those behind its hull of competing phases."]}}